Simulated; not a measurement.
{"formula": "NbO2", "space_group": "P-1", "property": "electric field gradients and quadrupole couplings", "method": {"name": "r²SCAN", "program": "dft", "known_error": "In our tests on 74 crystals, 83 quadrupole couplings of various elements lay typically 10% from the measured ones, and within 25% four times in five, though small ones can be far off."}, "notes": ["The gradients are for atoms at rest. Vzz is the tensor's principal value of largest size. A coupling is the size of eQVzz/h, for the isotope's tabulated quadrupole moment Q (Stone, IAEA, INDC(NDS)-0833, 2021). A site's number counts its element's sites in the structure's order."], "caution": "Some of these results are doubtful; see the notes after them.", "structure": {"cell": {"a": 5.118, "b": 5.162, "c": 5.438, "alpha": 101.13, "beta": 105.8, "gamma": 116.79}, "sites": [["Nb", "1a", 0, 0, 0], ["Nb", "2i", 0.1539, 0.7878, 0.5154], ["O", "2i", 0.0662, 0.3911, 0.2447], ["O", "2i", 0.1941, 0.2002, 0.7603], ["O", "2i", 0.3979, 0.0674, 0.2808]], "relaxed_in": "r²SCAN", "starting_structure": "a calculated one from the Alexandria database"}, "values": {"sites": {"Nb1": {"Vzz_1e21_V_per_m2": 7.17, "asymmetry": 0.3, "Vzz_axis": "at 42° to its shortest bond (to O)", "isotope": "93Nb", "quadrupole_coupling_size_MHz": 55.4, "highest_NQR_line_MHz": 9.18}, "Nb2": {"Vzz_1e21_V_per_m2": 4.31, "asymmetry": 0.6, "Vzz_axis": "at 81° to its shortest bond (to O)", "isotope": "93Nb", "quadrupole_coupling_size_MHz": 33.3, "highest_NQR_line_MHz": 5.39}, "O1": {"Vzz_1e21_V_per_m2": 1.02, "asymmetry": 0.83, "isotope": "17O", "quadrupole_coupling_size_MHz": 0.629, "highest_NQR_line_MHz": 0.171}, "O2": {"Vzz_1e21_V_per_m2": -2.12, "asymmetry": 0.63, "isotope": "17O", "quadrupole_coupling_size_MHz": 1.31, "highest_NQR_line_MHz": 0.369}, "O3": {"Vzz_1e21_V_per_m2": -2.73, "asymmetry": 0.46, "isotope": "17O", "quadrupole_coupling_size_MHz": 1.69, "highest_NQR_line_MHz": 0.487}}}, "ground_state": {"method": "r²SCAN", "program": "dft", "energy_above_hull_meV_per_atom": 89, "magnetic_order": "none"}, "notes_on_the_results": {"notes": ["By Löwdin's projections, Nb1's d orbitals hold 3.14 electrons, and dxy + dx²−y² − (dxz + dyz)/2 − dz² is +0.12, with z along the axis of Vzz; Nb2's d orbitals hold 3.38 electrons, and dxy + dx²−y² − (dxz + dyz)/2 − dz² is +0.03, with z along the axis of Vzz. These counts move charge from anions to cations, so they compare only between sites with like neighbours, and to about 0.03 electron. A positive imbalance makes Vzz more positive, but uneven p orbitals, which aren't counted, often outweigh it.", "At O1, O2 and O3, a coarser mesh of k-points may change the gradient by up to a quarter, or by 0.04 × 10²¹ V/m² where it is small.", "Where the asymmetry is near 1, Vzz's sign and axis say little.", "The remaining notes are on the crystal's structure and ground state.", "The crystal lies 89 meV per atom above another structure of this formula, one from the Materials Project in space group I4_1/a."]}, "run_times": {"this_property": ["r²SCAN single point with electric field gradients, 2 runs (9 atoms): 21 s (1,716 k-points) and 38 s (3,840 k-points) on 16 vCPUs (AMD EPYC).", "r²SCAN single point (9 atoms, 810 k-points): 15 s on 16 vCPUs (AMD EPYC).", "Together these used 20 vCPU-minutes."]}}